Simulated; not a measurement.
{"formula": "KCdPuCl6", "space_group": "P-31c", "property": "orbital make-up of the electronic states", "method": {"name": "r²SCAN+U (U = 1 eV on Pu), with Löwdin's projections of the states", "program": "dft", "known_error": "We haven't tested it with a U on an f shell, and without a U another choice of orbitals often changes a share by 10 to 60% of itself, and typically moves a centre by 0.1 eV, or by 0.3 for an early metal's d and 0.7 for a metal's p."}, "notes": ["The DFT code projects the states on free atoms' orbitals, made orthogonal by Löwdin's method, and our own script averages over energy, so counts and shares are approximate.", "A shell's centre is the mean energy of the middle 80% of its filled states, over all its element's atoms, and its marks are the means around their 10% and 90% points. Its count includes its share of the bonds, so a formally empty shell has one too.", "In our tests against measurement (in arXiv:1505.05245 and arXiv:2007.11150), r²SCAN put the d states of Zn and Cd 1.6 to 3.2 eV too high.", "Energies are from the valence-band top, and states are counted down to −12 eV, or −17 for K 3p, Cd 4d, Pu 6d and Cl 3p. A shell may have gaps between its marks, so its centre is a mean and needn't be a level. Weight in a distant band can pull a mark far out, and the centre too.", "The U lowers the filled states of the shell that it acts on and raises the empty ones, so these figures depend on its size.", "In reality the 5f states of Pu are much changed by spin–orbit coupling and by correlation, which are left out, so their figures are only a rough guide.", "The shares of the highest filled and the lowest empty state are means over any states that are degenerate with them. Those within 0.3 eV can differ, since a flatter band nearby can outweigh that state.", "The rest of the states lies in shells that aren't named, such as most elements' outer s, or in no orbital, as between the atoms. Most metals' empty p shells aren't projected on, so their neighbours' counts and shares take in part of that weight.", "The d shell of Pu is wide enough to take in part of the neighbours' states, so its weight in the filled states can be too high.", "The remaining notes are on the crystal's structure and ground state.", "With spin–orbit coupling a gap in r²SCAN+U is usually too narrow, so it needn't be nearer the real one than the gap without.", "r²SCAN+U can choose the wrong magnetic order, or give one to a crystal that really has none."], "caution": "The crystal's structure or ground state is in some doubt; see the notes after the results.", "structure": {"cell": {"a": 7.001, "c": 13.431}, "sites": [["K", "2b", 0, 0, 0], ["Cd", "2c", "1/3", "2/3", 0.25], ["Pu", "2d", "2/3", "1/3", 0.25], ["Cl", "12i", 0.0106, 0.3704, 0.1376]], "relaxed_in": "r²SCAN+U (U = 1 eV on Pu)", "starting_structure": "a calculated one from the Alexandria database"}, "values": {"filled_shells": {"K 3p": {"electrons_per_atom": 6.0, "centre_eV": -12.68, "lower_mark_eV": -12.7, "upper_mark_eV": -12.6}, "Cd 4d": {"electrons_per_atom": 10.0, "centre_eV": -7.82, "lower_mark_eV": -7.9, "upper_mark_eV": -7.5}, "Pu 6d": {"electrons_per_atom": 1.7, "centre_eV": null, "lower_mark_eV": null, "upper_mark_eV": -2.4}, "Pu 5f": {"electrons_per_atom": 5.2, "centre_eV": -0.56, "lower_mark_eV": -2.3, "upper_mark_eV": 0.0}, "Cl 3p": {"electrons_per_atom": 5.5, "centre_eV": -2.66, "lower_mark_eV": -3.8, "upper_mark_eV": -1.9}}, "shares_within_0.3_eV_of_the_valence_band_top_percent": {"Pu 5f": 92, "Cl 3p": 7, "the rest": 1}, "shares_within_0.3_eV_of_the_conduction_band_bottom_percent": {"Pu 5f": 93, "Cl 3p": 6, "the rest": 2}, "shares_of_the_highest_filled_state_percent": {"Pu 5f": 98, "Cl 3p": 1, "the rest": 1}, "shares_of_the_lowest_empty_state_percent": {"Pu 5f": 93, "Cl 3p": 4, "Pu 6d": 1, "the rest": 2}, "other_spins_edge_below_the_valence_band_top_eV": 1.77, "other_spins_edge_above_the_conduction_band_bottom_eV": 1.27, "top_and_bottom_have_opposite_spins": false}, "ground_state": {"method": "r²SCAN+U", "program": "dft", "energy_above_hull_meV_per_atom": 28, "magnetic_order": "ferromagnetic", "kind_of_order_is_decided_in_this_method": false}, "notes_on_the_results": {"notes": ["Part of Pu 6d lies far down, among the s bands, which pull its lower mark down to −15.0 eV, and can pull its centre too, which comes out at −6.00 eV, so neither is given as a value.", "The highest energy at which K 3p holds most of the states is −12.61 eV, and the next band begins 4.65 eV above that.", "The remaining notes are on the crystal's structure and ground state.", "The ground state's moments on plutonium are the spins alone, without the orbital moments that spin–orbit coupling brings. The real moments on plutonium, and their order, may be quite different, or they may vanish.", "The magnetic order is undecided, since the lowest states are too close to rank with confidence.", "An order of the f orbitals strains the crystal by up to 0.3% and shifts atoms by up to 0.02 Å, which is averaged out in the structure that is given.", "The electrons with a U may settle in several states, and this is the lowest that a search found in this cell."]}, "run_times": {"this_property": ["r²SCAN+U single point with density of states (18 atoms, 48 k-points, 405-point k-mesh for the density of states, spin-polarised): 3.8 min on 16 vCPUs (Intel Xeon)."]}}